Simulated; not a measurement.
{"what": "One H atom of 25 eV hits bare W(110), along the normal, as an ion from a plasma would", "aimed_at": "a point 0.1 Å from the highest W atom", "series": "Other records change one of the energy, the projectile, the angle, the aim and the surface.", "method": "Born–Oppenheimer dynamics on r²SCAN forces from plane-wave PAW DFT in VASP, at a cutoff of 400 eV, with the PAW files W_sv_GW and H_GW, the Γ point, Gaussian smearing of 0.2 eV and no dipole correction. Our script moved the atoms by velocity Verlet, with a varying time step. The slab was relaxed in r²SCAN, to forces of 0.03 eV/Å, and starts at rest, with no thermal or zero-point motion. The H arrives as a neutral atom with 25 eV far from the surface, and stands for an ion that has been neutralised on its way in. It starts 1.0 Å beyond a bond's length, without spin, which the metal would soon quench, and at the speed that gives the total energy of the spin-polarised atom far away. The atoms at the slab's back are on weak springs, with friction and a mass of at least 16 daltons, so that they take up the shock as a deep solid would. Atoms over 5.4 Å to the side of the first contact have a weaker friction, which takes up what would have spread sideways, unless the projectile has touched them or they're off their sites. Spin-polarised states are tried as atoms come loose, but only for H and for those with two or more unpaired electrons when free, and not always for fast ones, which can be taken out from 1 Å beyond a bond's length. If a trial's state is lower, and the atom or group that gains the moment is loose, that gets the difference back as motion, having been pulled back by too high a state. Otherwise the difference is lost. Whatever comes clear of the slab is taken out of the cell, and its energy is corrected for the rest of its way by calculating it and the slab apart. The run ends 60 fs after the last atom had 1 eV or was on its way out, or at a limit of time or steps. It goes on for up to 510 fs after the hardest collision while a halogen, or a projectile heavier than He, is driven in and most of the energy is potential, since it may then rebound. If a bond has changed, an atom other than H is over 2 Å from its place, or the slab has gained or lost an atom, it's then relaxed with its back held, which is a sudden quench.", "surface": "The slab was cut from the bulk crystal, with 5 atomic layers. The lowest 2 are held at the bulk's places. For this impact it was repeated sideways, to 2.17 times the area. The cell is W₁₃₀, over 184 Å², and 8.9 Å thick. Here only 26 atoms count as its back, and the rest are free.", "known_errors": "This is one trajectory, and no yield or mean. The first collision changes smoothly with the aim and the energy, but what leaves and what damage stays can change wholly with a shift of a few tenths of an Å, as a real surface's vibrations would bring. The surface is undamaged, where one under a plasma is soon disordered. The electrons stay in their ground state, so an ion's neutralisation energy and any heating of the electrons are left out. For H on a metal the loss to the electrons may well be larger than the loss to the atoms that is calculated here: in simulations with electronic friction, H of 2.76 eV on W(110) gave the atoms only 3 to 16% of its mean loss (Martin-Barrios et al., Phys. Chem. Chem. Phys. 24, 20813 (2022)). The usual cells' sizes and frictions were tested with the learned potential NEP89 and a ZBL repulsion, on 780 impacts of Ar at 25 to 75 eV on 13 surfaces, against cells of about 800 to 1,500 atoms, which for the amorphous ones were wider but no deeper. The projectile's fate was the same in 97%, and the energy that it kept differed by a mean 0.4% of the impact's. Where either cell lost an atom off its top, both lost as many in about 70%. The counts of broken bonds differed by 28% of their mean. This sort of impact hasn't been checked against measurements.", "depths": "Depths count down from the host's top, which is the highest atom of its own elements in the slab at rest, outside any loose molecule, and are negative above that. Bonds are judged by distance.", "first_atoms_near_the_line_of_flight_in_r²SCAN": [{"atom": "W", "depth_Å": 0.0, "off_the_line_by_Å": 0.1, "bonded_to": "10 W", "its_shortest_bond_Å": 2.67, "Bader_charge_e": -0.06}, {"atom": "W", "depth_Å": 2.15, "off_the_line_by_Å": 1.48, "bonded_to": "14 W", "its_shortest_bond_Å": 2.67, "Bader_charge_e": 0.05}, {"atom": "W", "depth_Å": 2.15, "off_the_line_by_Å": 1.68, "bonded_to": "14 W", "its_shortest_bond_Å": 2.67, "Bader_charge_e": 0.05}, {"atom": "W", "depth_Å": 4.4, "off_the_line_by_Å": 0.1, "bonded_to": "14 W", "its_shortest_bond_Å": 2.74, "Bader_charge_e": 0.01}], "outcome_in_r²SCAN": "The H is reflected, and keeps 24.55 eV (98.2% of its energy). Nothing else leaves within 70 fs. No bond is left broken or new.", "the_trajectory_in_r²SCAN": {"fs": 70, "steps": 71, "the_projectile's_greatest_depth_Å": -0.8, "its_closest_approaches_Å": {"W": 0.81}, "what_came_clear": [{"what": "H", "through": "the top", "clear_after_fs": 7, "kinetic_energy_far_away_eV": 24.55, "degrees_from_the_normal": 18, "turned_by_degrees": 162, "cost_of_the_rest_of_its_way_when_taken_out_eV": 0.37}], "greatest_kinetic_energy_of_one_of_the_slab's_atoms_eV": {"W": {"in_the_trajectory": 0.52, "from_a_head-on_collision_of_two_free_atoms": 0.54}}, "where_the_energy_is_at_the_end_eV": {"the_motion_of_all_that_left": 24.54, "the_motion_of_all_that_stayed": 0.12, "potential_energy": 0.37, "taken_up_by_friction": 0.0, "lost_by_the_total's_error": -0.05}, "some_steps": {"columns": ["fs", "the projectile's depth, Å", "its kinetic energy, eV", "its nearest atom, Å", "the slab's kinetic energy, eV", "the potential energy, eV"], "rows": [[0.1, -2.86, 25.41, "W 2.86", 0.0, -0.41], [1.0, -2.23, 26.63, "W 2.23", 0.0, -1.63], [1.9, -1.6, 27.11, "W 1.60", 0.0, -2.12], [2.8, -0.98, 14.85, "W 0.98", 0.01, 10.08], [3.4, -0.8, 0.47, "W 0.81", 0.11, 24.71], [4.4, -1.19, 23.06, "W 1.23", 0.49, 1.45], [5.3, -1.79, 26.77, "W 1.87", 0.52, -2.24], [6.1, -2.39, 25.68, "W 2.50", 0.51, -1.13], [46.4, null, null, null, 0.15, 0.34]]}}, "the_hardest_collision": {"about": "The step with the greatest force on the projectile, before anything had left. Its potential energy counts from the slab at rest and the projectile far away, and is a single point in each method on r²SCAN's structures. ", "fs": 3.4, "depth_Å": -0.8, "nearest_atom": "W", "distance_Å": 0.81, "r²SCAN_force_eV_per_Å": 123.5, "the_projectile's_kinetic_energy_eV": 0.47, "potential_energy_eV": {"r²SCAN": 24.71, "r²SCAN+rVV10": 24.7, "PBEsol": 24.66, "RPBE": 25.1}, "the_methods'_spread": "0.44 eV, which is 2% of the impact's energy"}, "starting_structure": {"about": "36 atoms at and beneath the first contact, relaxed in r²SCAN. All places are in Cartesian Å, with x and y from the aim, and z from the host's top. The line of flight crosses x = y = 0 at z = 0.00.", "cell": [[8.579, -10.784, 0.0], [13.821, 4.044, 0.0], [0.0, 0.0, 22.9]], "atoms": ["W -0.09 -0.03 0.00", "W 2.29 -1.38 0.00", "W 0.38 2.66 0.00", "W -0.57 -2.73 0.00", "W -2.48 1.31 0.00", "W 2.77 1.31 0.00", "W -2.95 -1.38 0.00", "W 1.81 -4.08 0.00", "W -2.00 4.01 0.00", "W 5.15 -0.03 0.00", "W 3.24 4.01 0.00", "W -3.43 -4.08 0.00", "W -5.34 -0.03 0.00", "W 4.67 -2.73 0.00", "W 0.86 5.36 0.00", "W 1.34 0.64 -2.15", "W -1.52 -0.71 -2.15", "W 0.86 -2.06 -2.15", "W -1.05 1.99 -2.15", "W 3.72 -0.71 -2.15", "W 1.81 3.34 -2.15", "W -2.00 -3.40 -2.15", "W -3.91 0.64 -2.15", "W 4.20 1.99 -2.15", "W 3.24 -3.40 -2.15", "W -0.57 4.68 -2.15", "W 0.38 -4.75 -2.15", "W -3.43 3.34 -2.15", "W -4.38 -2.06 -2.15", "W -0.09 -0.03 -4.40", "W 2.29 -1.38 -4.40", "W 0.38 2.66 -4.40", "W -0.57 -2.73 -4.40", "W -2.48 1.31 -4.40", "W 2.77 1.31 -4.40", "W -2.95 -1.38 -4.40"]}, "run_times": ["r²SCAN relaxation in VASP, 2 runs (130 atoms): 6,508 to 8,967 s each on 32 vCPUs (AMD EPYC).", "single points of a free atom or molecule in VASP, in several spin states (r²SCAN) (1 atoms): 30 s on 16 vCPUs (AMD EPYC).", "a leg of a r²SCAN trajectory in VASP (131 atoms): 12,148 s on 32 vCPUs (AMD EPYC).", "single points in VASP (r²SCAN, r²SCAN+rVV10, PBEsol, RPBE), 2 runs (130 to 131 atoms): 1,461 to 1,585 s each on 32 vCPUs (Intel Xeon).", "single points of a free atom or molecule in VASP, in several spin states (r²SCAN, r²SCAN+rVV10, PBEsol, RPBE) (1 atoms): 65 s on 16 vCPUs (AMD EPYC).", "r²SCAN single point in VASP, with Bader's charges by critic2 (130 atoms): 938 s on 32 vCPUs (AMD EPYC)."]}